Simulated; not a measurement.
{"formula": "Ce7Pt3", "space_group": "P6_3mc", "property": "a calculation that gave no result", "of": {"calculation": "small strains"}, "method": {"name": "small strains, for the crystal as relaxed in r²SCAN", "program": "The DFT code for the ground state"}, "notes": ["The remaining notes are on the crystal's structure and ground state.", "r²SCAN leaves the 4f electron of trivalent Ce at the Fermi level, which can make an insulator a metal. A partly filled 4f shell has several states in r²SCAN, and a calculation can end in one that is up to 0.1 eV per atom above the lowest.", "r²SCAN can give a metal moments that are too large, or that the real one lacks, and can choose the wrong order."], "caution": "The crystal's structure or ground state is in some doubt; see the notes after the results.", "structure": {"cell": {"a": 10.162, "c": 6.37}, "sites": [["Ce", "2b", "1/3", "2/3", 0], ["Ce", "6c", 0.1277, 0.8723, 0.2089], ["Ce", "6c", 0.463, 0.537, 0.5018], ["Pt", "6c", 0.1893, 0.8107, 0.7559]], "relaxed_in": "r²SCAN", "starting_structure": "a calculated one from the Materials Project"}, "ground_state": {"method": "r²SCAN", "program": "dft", "energy_above_hull_meV_per_atom": 0, "magnetic_order": "antiferromagnetic", "kind_of_order_is_decided_in_this_method": false}, "notes_on_the_results": {"notes": ["A strained cell's electrons did not reach self-consistency.", "The remaining notes are on the crystal's structure and ground state.", "Learned potentials relaxed some other structures of this formula and put them higher, and DFT didn't calculate them, so one may still be lower.", "The magnetic order is undecided, since the lowest states are too close to rank with confidence.", "In its magnetic order, a distortion strains the crystal by up to 0.3% and shifts atoms by up to 0.05 Å, which is averaged out in the structure that is given."]}, "run_times": {"this_calculation": ["r²SCAN relaxation in a fixed cell for the elastic constants, with its SCF unconverged, 19 runs (20 atoms, 175 k-points, spin-polarised): 33 to 82 min each on 16 vCPUs (AMD EPYC), summing to 16 h."]}}